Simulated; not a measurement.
{"formula": "Cr4Si2O7Br2", "space_group": "Pc", "property": "electric field gradients and quadrupole couplings", "method": {"name": "r²SCAN+U (U = 1 eV on Cr)", "program": "dft", "known_error": "In our tests on 74 crystals, none a known magnet or with a U, 83 quadrupole couplings lay typically 10% from the measured ones, but small ones can be far off, and in four salts with nearly degenerate d orbitals Fe's Mössbauer splittings were mostly 1.6 to 3 times too large."}, "notes": ["The gradients are for atoms at rest. Vzz is the tensor's principal value of largest size. A coupling is the size of eQVzz/h, for the isotope's tabulated quadrupole moment Q (Stone, IAEA, INDC(NDS)-0833, 2021). A site's number counts its element's sites in the structure's order.", "The gradients are those of the magnetic state, whose order, uneven filling of the orbitals or slight distortion can give a site a gradient or an asymmetry that the structure's symmetry forbids. Where it makes a site's atoms differ, the largest is given. An NQR line leaves out the hyperfine field of that order, which would split it.", "The remaining notes are on the crystal's structure and ground state.", "In our tests on oxides, the gap in r²SCAN with a U missed measured ones by 0.5 eV on average, and was about as often too wide as too narrow.", "r²SCAN+U can choose the wrong magnetic order, or give one to a crystal that really has none."], "caution": "Some of these results are doubtful; see the notes after them.", "structure": {"cell": {"a": 6.471, "b": 12.863, "c": 10.512, "beta": 91.93}, "sites": [["Cr", "2a", 0, 0.038, 0], ["Cr", "2a", 0.0053, 0.2853, 0.4972], ["Cr", "2a", 0.3202, 0.1008, 0.3206], ["Cr", "2a", 0.3397, 0.36, 0.3004], ["Cr", "2a", 0.3888, 0.1308, 0.8195], ["Cr", "2a", 0.401, 0.3714, 0.8031], ["Cr", "2a", 0.7312, 0.2281, 0.9949], ["Cr", "2a", 0.7379, 0.4572, 0.6036], ["Si", "2a", 0.2405, 0.2584, 0.0662], ["Si", "2a", 0.2481, 0.4959, 0.5455], ["Si", "2a", 0.5098, 0.0052, 0.5597], ["Si", "2a", 0.5094, 0.2439, 0.5538], ["O", "2a", 0.0339, 0.195, 0.0258], ["O", "2a", 0.0393, 0.4307, 0.5662], ["O", "2a", 0.2137, 0.3834, 0.0974], ["O", "2a", 0.3117, 0.0243, 0.9587], ["O", "2a", 0.3121, 0.2777, 0.461], ["O", "2a", 0.3214, 0.4975, 0.3989], ["O", "2a", 0.3371, 0.2205, 0.2029], ["O", "2a", 0.4102, 0.2521, 0.952], ["O", "2a", 0.4319, 0.4529, 0.6413], ["O", "2a", 0.4507, -0.0053, 0.2069], ["O", "2a", 0.4519, 0.2437, 0.7016], ["O", "2a", 0.5534, 0.1234, 0.512], ["O", "2a", 0.6984, 0.0714, 0.0261], ["O", "2a", 0.7079, 0.3143, 0.5257], ["Br", "2a", 0.7498, 0.3641, 0.2106], ["Br", "2a", 0.8296, 0.387, 0.8672], ["Br", "2a", 0.9297, 0.126, 0.3514], ["Br", "2a", 0.9935, 0.1219, 0.6949]], "relaxed_in": "r²SCAN+U (U = 1 eV on Cr)", "starting_structure": "a calculated one from the Materials Project"}, "values": {"sites": {"Cr1": {"Vzz_1e21_V_per_m2": 3.37, "asymmetry": 0.89, "isotope": "53Cr", "quadrupole_coupling_size_MHz": 12.2, "highest_NQR_line_MHz": 6.87}, "Cr2": {"Vzz_1e21_V_per_m2": 1.04, "asymmetry": 0.87, "isotope": "53Cr", "quadrupole_coupling_size_MHz": 3.78, "highest_NQR_line_MHz": 2.11}, "Cr3": {"Vzz_1e21_V_per_m2": 5.73, "asymmetry": 0.44, "isotope": "53Cr", "quadrupole_coupling_size_MHz": 20.8, "highest_NQR_line_MHz": 10.7}, "Cr4": {"Vzz_1e21_V_per_m2": -2.94, "asymmetry": 0.62, "isotope": "53Cr", "quadrupole_coupling_size_MHz": 10.7, "highest_NQR_line_MHz": 5.67}, "Cr5": {"Vzz_1e21_V_per_m2": 1.62, "asymmetry": 0.87, "isotope": "53Cr", "quadrupole_coupling_size_MHz": 5.89, "highest_NQR_line_MHz": 3.3}, "Cr6": {"Vzz_1e21_V_per_m2": 2.82, "asymmetry": 0.06, "isotope": "53Cr", "quadrupole_coupling_size_MHz": 10.2, "highest_NQR_line_MHz": 5.12}, "Cr7": {"Vzz_1e21_V_per_m2": 3.84, "asymmetry": 0.71, "isotope": "53Cr", "quadrupole_coupling_size_MHz": 13.9, "highest_NQR_line_MHz": 7.52}, "Cr8": {"Vzz_1e21_V_per_m2": 1.22, "asymmetry": 0.5, "isotope": "53Cr", "quadrupole_coupling_size_MHz": 4.43, "highest_NQR_line_MHz": 2.3}, "Si1": {"Vzz_1e21_V_per_m2": 2.91, "asymmetry": 0.45}, "Si2": {"Vzz_1e21_V_per_m2": 3.12, "asymmetry": 0.24}, "Si3": {"Vzz_1e21_V_per_m2": 2.94, "asymmetry": 0.68}, "Si4": {"Vzz_1e21_V_per_m2": 2.57, "asymmetry": 0.47}, "O1": {"Vzz_1e21_V_per_m2": -6.71, "asymmetry": 0.84, "isotope": "17O", "quadrupole_coupling_size_MHz": 4.15, "highest_NQR_line_MHz": 1.13}, "O2": {"Vzz_1e21_V_per_m2": -5.72, "asymmetry": 0.84, "isotope": "17O", "quadrupole_coupling_size_MHz": 3.54, "highest_NQR_line_MHz": 0.962}, "O3": {"Vzz_1e21_V_per_m2": 8.0, "asymmetry": 0.7, "isotope": "17O", "quadrupole_coupling_size_MHz": 4.95, "highest_NQR_line_MHz": 1.38}, "O4": {"Vzz_1e21_V_per_m2": 3.92, "asymmetry": 0.67, "isotope": "17O", "quadrupole_coupling_size_MHz": 2.43, "highest_NQR_line_MHz": 0.679}, "O5": {"Vzz_1e21_V_per_m2": -5.24, "asymmetry": 0.88, "isotope": "17O", "quadrupole_coupling_size_MHz": 3.25, "highest_NQR_line_MHz": 0.876}, "O6": {"Vzz_1e21_V_per_m2": -6.25, "asymmetry": 0.59, "isotope": "17O", "quadrupole_coupling_size_MHz": 3.87, "highest_NQR_line_MHz": 1.1}, "O7": {"Vzz_1e21_V_per_m2": -5.96, "asymmetry": 0.68, "isotope": "17O", "quadrupole_coupling_size_MHz": 3.69, "highest_NQR_line_MHz": 1.03}, "O8": {"Vzz_1e21_V_per_m2": 3.88, "asymmetry": 0.47, "isotope": "17O", "quadrupole_coupling_size_MHz": 2.4, "highest_NQR_line_MHz": 0.693}, "O9": {"Vzz_1e21_V_per_m2": -6.08, "asymmetry": 0.65, "isotope": "17O", "quadrupole_coupling_size_MHz": 3.77, "highest_NQR_line_MHz": 1.06}, "O10": {"Vzz_1e21_V_per_m2": -5.89, "asymmetry": 0.95, "isotope": "17O", "quadrupole_coupling_size_MHz": 3.64, "highest_NQR_line_MHz": 0.971}, "O11": {"Vzz_1e21_V_per_m2": -5.69, "asymmetry": 0.83, "isotope": "17O", "quadrupole_coupling_size_MHz": 3.52, "highest_NQR_line_MHz": 0.957}, "O12": {"Vzz_1e21_V_per_m2": 8.13, "asymmetry": 0.33, "isotope": "17O", "quadrupole_coupling_size_MHz": 5.03, "highest_NQR_line_MHz": 1.48}, "O13": {"Vzz_1e21_V_per_m2": -6.11, "asymmetry": 0.84, "isotope": "17O", "quadrupole_coupling_size_MHz": 3.78, "highest_NQR_line_MHz": 1.03}, "O14": {"Vzz_1e21_V_per_m2": -5.44, "asymmetry": 0.95, "isotope": "17O", "quadrupole_coupling_size_MHz": 3.37, "highest_NQR_line_MHz": 0.898}, "Br1": {"Vzz_1e21_V_per_m2": 6.84, "asymmetry": 0.38, "Vzz_axis": "towards a neighbouring Cr", "isotope": "79Br", "quadrupole_coupling_size_MHz": 51.1, "highest_NQR_line_MHz": 26.2}, "Br2": {"Vzz_1e21_V_per_m2": 11.5, "asymmetry": 0.76, "Vzz_axis": "towards a neighbouring Cr", "isotope": "79Br", "quadrupole_coupling_size_MHz": 86.0, "highest_NQR_line_MHz": 46.9}, "Br3": {"Vzz_1e21_V_per_m2": -7.15, "asymmetry": 0.78, "Vzz_axis": "at 58° to its shortest bond (to Cr)", "isotope": "79Br", "quadrupole_coupling_size_MHz": 53.3, "highest_NQR_line_MHz": 29.2}, "Br4": {"Vzz_1e21_V_per_m2": 5.83, "asymmetry": 0.94, "Vzz_axis": "at 51° to its shortest bond (to Cr)", "isotope": "79Br", "quadrupole_coupling_size_MHz": 43.5, "highest_NQR_line_MHz": 24.7}}}, "ground_state": {"method": "r²SCAN+U", "program": "dft", "energy_above_hull_meV_per_atom": 55, "magnetic_order": "antiferromagnetic"}, "notes_on_the_results": {"notes": ["By Löwdin's projections, Br1's p orbital along the axis of Vzz holds 1.79 electrons, and the two across it 1.87 each on average; Br2's p orbital along the axis of Vzz holds 1.77 electrons, and the two across it 1.88 each on average; Br3's p orbital along the axis of Vzz holds 1.84 electrons, and the two across it 1.81 each on average. These counts move charge from anions to cations, so they compare only between sites with like neighbours, and to about 0.03 electron. In our tests an imbalance of under 0.2 electron followed the gradient poorly.", "Where the asymmetry is near 1, Vzz's sign and axis say little.", "The remaining notes are on the crystal's structure and ground state.", "The lowest calculated mixture of competing phases rests on the fitted energy of Cr, with which that metal's compounds are usually off by 0.1 eV for each of its atoms, and seldom by over 0.3. Alloys and other metal-rich compounds of Cr are left out in r²SCAN+U, and one of them might lower the mixture.", "The electrons with a U may settle in several states, and this is the lowest that a search found in this cell."]}, "run_times": {"this_property": ["r²SCAN+U single point with electric field gradients (60 atoms, 54 k-points, spin-polarised): 28 min on 16 vCPUs (Intel Xeon).", "r²SCAN+U single point (60 atoms, 54 k-points, spin-polarised): 13 min on 16 vCPUs (Intel Xeon).", "Together these used 11 vCPU-hours."]}}